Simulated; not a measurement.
{"formula": "Zr2BeAs", "space_group": "P2_1/m", "property": "Bader charges", "method": {"name": "r²SCAN, with Bader's analysis of the density", "program": "our DFT code", "known_error": "In our tests on over 100 crystals, our DFT code's and VASP's mean charges of an element differed by 0.01 e in the median, and by about 0.3 e at most, in perchlorates, where our DFT code's match a calculation with all the electrons."}, "notes": ["A Bader charge is not an oxidation state: in a salt it's usually smaller, and in an alloy it also counts how the atoms share the space.", "Our own script averages the atoms' charges, and gives any maximum of the density on a bond between two like atoms of a non-metal or metalloid to those atoms.", "Electrons between the atoms, as in an electride, count as an atom's unless the density has a maximum there."], "structure": {"cell": {"a": 5.29, "b": 3.63, "c": 7.545, "beta": 110.05}, "sites": [["Zr", "2e", 0.2149, 0.25, 0.4231], ["Zr", "2e", 0.7284, 0.25, 0.9301], ["Be", "2e", 0.1345, 0.25, 0.7865], ["As", "2e", 0.6466, 0.25, 0.2839]], "relaxed_in": "r²SCAN", "starting_structure": "a calculated one from the Open Quantum Materials Database"}, "values": {"mean_charges_e": {"Zr": 1.2, "Be": -0.15, "As": -2.24}, "mean_basin_volumes_Å3": {"Zr": 16.3, "Be": 10.7, "As": 24.8}}, "ground_state": {"method": "r²SCAN", "program": "our DFT code", "energy_above_hull_meV_per_atom": 0, "magnetic_order": "none"}, "run_times": {"this_property": ["Our DFT code, r²SCAN single point with Bader charges (8 atoms, 630 k-points): 13 s on 16 vCPUs (Intel Xeon)."]}}